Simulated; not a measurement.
{"formula": "Rb2AgIrCl6", "space_group": "Fm-3m", "property": "Mössbauer parameters", "of": {"nucleus": "193Ir"}, "method": {"name": "r²SCAN+rVV10", "program": "dft", "known_error": "In our tests its isomer shifts missed 7 measured ones by 0.12 mm/s on average, of a range of 2.5, but none was in an alloy."}, "notes": ["The parameters are for atoms at rest. They are calculated with harder PAW data than usual. Velocities are for the γ ray of 73 keV.", "The isomer shift is against Ir metal, from the density at the nucleus by a straight line that is fitted to the measured shifts of 7 sites. So few sites make the known error itself unsure, and five of them are complex ions, which we calculated in salts of our own choice.", "The values leave out spin–orbit coupling.", "The remaining notes are on the crystal's structure and ground state.", "r²SCAN+rVV10 puts Cu's and Ag's filled d levels too high, so such a compound's gap is typically 1 to 2 eV too narrow, and can close.", "With spin–orbit coupling a gap in r²SCAN+rVV10 is usually too narrow, so it needn't be nearer the real one than the gap without."], "values": {"sites": {"Ir": {"isomer_shift_mm_per_s": -2.15, "quadrupole_splitting_mm_per_s": 0}}}, "structure": {"cell": {"a": 9.998}, "sites": [["Rb", "8c", 0.25, 0.25, 0.25], ["Ag", "4a", 0, 0, 0], ["Ir", "4b", 0.5, 0.5, 0.5], ["Cl", "24e", 0.2639, 0, 0]], "relaxed_in": "r²SCAN+rVV10", "starting_structure": "a calculated one from the Alexandria database"}, "ground_state": {"method": "r²SCAN+rVV10", "program": "dft", "energy_above_hull_meV_per_atom": 0, "magnetic_order": "none"}, "notes_on_the_results": {"notes": ["By Löwdin's projections, Ir's d orbitals hold 7.67 electrons. These counts move charge from anions to cations, so they compare only between sites with like neighbours, and to about 0.03 electron."]}, "run_times": {"this_property": ["r²SCAN+rVV10 single point with electric field gradients (10 atoms, 6×6×6 k-mesh, 800 eV cutoff): 35 s on 4 vCPUs (Intel Xeon).", "r²SCAN+rVV10 single point (10 atoms, 6×6×6 k-mesh): 21 s on 4 vCPUs (Intel Xeon).", "Together these used 3.7 vCPU-minutes."]}}